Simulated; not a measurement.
{"formula": "CsLa2CuTeS3", "space_group": "Cmcm", "property": "lattice thermal conductivity", "of": {"temperature_K": 300}, "method": {"name": "the phonons' Boltzmann equation with three-phonon, four-phonon and isotope scattering, and wave-like tunnelling between branches, on forces from r²SCAN+rVV10", "program": "The DFT code, phono3py 4.13 and FourPhonon 1.3, with our own scripts for the force constants", "known_error": "In our tests near 300 K, some in PBEsol, crystals that were too anharmonic for this method or had imaginary modes came out at 0.3 to 4 times the measured value."}, "notes": ["The crystal is taken as perfectly ordered, and any mixing of its elements on one kind of site, as in a solid solution, would usually lower the conductivity, and greatly if their masses differ widely.", "Wavevectors q are in the reciprocal axes of the conventional cell.", "The values leave out spin–orbit coupling.", "The remaining notes are on the crystal's structure and ground state.", "r²SCAN+rVV10 puts Cu's and Ag's filled d levels too high, so such a compound's gap is typically 0.6 to 1.1 eV too narrow, and can close."], "caution": "Some of these results are doubtful; see the notes after them.", "structure": {"cell": {"a": 4.317, "b": 15.162, "c": 14.371}, "sites": [["Cs", "4c", 0, 0.0964, 0.25], ["La", "8f", 0, 0.3528, 0.0654], ["Cu", "4c", 0, 0.8238, 0.25], ["Te", "4a", 0, 0, 0], ["S", "4c", 0, 0.4058, 0.25], ["S", "8f", 0, 0.2606, 0.6137]], "relaxed_in": "r²SCAN+rVV10", "starting_structure": "a calculated one from the Open Quantum Materials Database"}, "values": {"conductivity_W_per_m_K": null}, "ground_state": {"method": "r²SCAN+rVV10", "program": "dft", "energy_above_hull_meV_per_atom": 12, "magnetic_order": "none"}, "notes_on_the_results": {"notes": ["The conductivity isn't settled, since at 300 K the calculated widths of its phonons are on average 20.0% of their frequencies, counting none as over 100%, and we trust this perturbation theory only up to 8%. Without four-phonon scattering, whose calculated rates are unsure once they are so high, the mean width would be 10.8%. The fitted force constants give no imaginary phonon.", "The solution itself came to 0.80 W/(m K), as a mean over directions. That and the figures below may be far off, and count as no values. In our tests, crystals that were too anharmonic mostly came out at 0.4 to 0.9 times their measured conductivities, but CuI at 4 times. The force constants were fitted to the forces in 86 randomly displaced supercells, with Born charges found by perturbation theory with r²SCAN.", "By direction, the solution came to 0.68 W/(m K) along a, 0.69 along b and 1.01 along c.", "The heat capacity is 1.34 MJ/(m³ K). In displacements as large as classical thermal motion's, the cubic forces are 21% of the harmonic ones. The strongest bonds set that figure, which says little of a loosely held atom. Over all the modes, most of which carry little heat, the phonons' widths are on average 20.0% of their frequencies, and would be 10.8% without four-phonon scattering. Four-phonon collisions make 20% of the scattering of those that carry the heat.", "Half of the heat is carried by phonons below 28 cm⁻¹, and nine tenths below 111, in a spectrum that reaches 335. Half is carried by free paths of over 26 nm, in modes that hold 0.34% of the heat capacity. Half is carried by phonons that are faster than 1.9 km/s, and half by those that live longer than 15 ps. These medians follow whichever modes still carry the heat, so more scattering can raise them.", "By frequency, in steps of 25 cm⁻¹ from zero, the shares of the heat are 42, 28, 13, 5, 4, 1, 0, 0, 1 and 2%, with 4% above 250. By branch, counted from the lowest at each wavevector, the first 6 carry 31, 12, 25, 1, 2 and 0%, and the other 42 together 30%.", "These are the 8 modes with the largest shares of the heat on this mesh of 390 wavevectors, each with its number of equivalent wavevectors, its frequency, speed and lifetime, and their joint share: branch 3 at q = (0, 0, 1/5), ×2, 19 cm⁻¹, 3.9 km/s, 56 ps, 7.7%; branch 3 at q = (0, 1/3, 1/5), ×4, 31 cm⁻¹, 3.1 km/s, 29 ps, 7.4%; branch 3 at q = (0, 1/3, 0), ×2, 25 cm⁻¹, 3.4 km/s, 28 ps, 5.2%; branch 1 at q = (0, 0, 1/5), ×2, 10 cm⁻¹, 2.1 km/s, 120 ps, 5.0%; branch 1 at q = (1/13, 0, 0), ×2, 12 cm⁻¹, 2.0 km/s, 75 ps, 4.1%; branch 1 at q = (0, 1/3, 1/5), ×4, 17 cm⁻¹, 1.9 km/s, 37 ps, 3.6%; branch 2 at q = (1/13, 1/3, 0), ×4, 19 cm⁻¹, 1.9 km/s, 26 ps, 2.3%; branch 1 at q = (0, 1/3, 2/5), ×4, 23 cm⁻¹, 1.9 km/s, 32 ps, 2.1%. The modes nearest Γ also stand for the longer waves that the mesh misses, so their shares, and those of the lowest frequencies, depend on the mesh. The four-phonon rates are sampled at random, so the lifetime and share of a mode that is scattered mostly that way can be far off.", "It would be 42% higher without four-phonon scattering, the same with one isotope of each element, and the same by relaxation times, which treat every collision as resisting the flow. The rise without four-phonon scattering is more than those collisions' share suggests, partly since it rests on modes with little other scattering, which are sampled coarsely. Tunnelling between modes gives 21% of it, or 0.16 W/(m K), which is left out of the shares of the heat above. Our own correction for the longest sound waves, which phono3py's mesh samples poorly, gives 13% of the conductivity. In grains of 100 nm, whose walls scatter every phonon, it is 0.60 W/(m K), or 75% as much. That includes 0.16 W/(m K) of tunnelling, which was calculated again with the walls' scattering added to the modes' widths. Of the heat in those grains, tunnelling aside, half is carried below 33 cm⁻¹ and nine tenths below 151, and the lowest three branches carry 54%. With tunnelling, the conductivity within such a grain is 0.59 W/(m K) along a, 0.49 along b and 0.72 along c. Tunnelling isn't calculated again for the mean values without four-phonon scattering and with one isotope of each element, but is held at 0.16 W/(m K).", "By the fitted force constants, the lowest optical mode at Γ is 41 cm⁻¹, moving the atoms mostly along a, with 57% of its kinetic energy on La and 34% on Te; and the lowest mode of the waves that double the cell, at q = (0, 0, 1/2), is 24 cm⁻¹, moving the atoms mostly along a, with 38% of its kinetic energy on La, 22% on Cs, 18% on Te and 11% on S. Under 40 cm⁻¹ the fit can be off by tens of cm⁻¹, and can hide a weak instability. A mode can be low because its atoms are heavy, so these shares needn't show which atom is held most loosely.", "At 300 K its phonons are strongly damped. Heat then also shifts their frequencies, which is left out, and can change the value by a third or more.", "A separate calculation of its harmonic spectrum, by frozen waves, found no imaginary mode at its own wavevectors."]}, "run_times": {"this_property": ["Drawing of randomly displaced supercells: 2 s on 4 vCPUs (AMD EPYC).", "r²SCAN+rVV10 single point, 90 runs: from 8 s (80 atoms, 2 k-points) to 82 s (80 atoms, 2×2×2 k-mesh) on 16 vCPUs, summing to 45 min.", "r²SCAN DFPT permittivity and Born charges with their ground state (16 atoms, 40 k-points, 135-point k-mesh for the density and further k-points of its own for the field's response): 3.2 min on 16 vCPUs (Intel Xeon).", "phono3py and FourPhonon, phonon Boltzmann transport with three-phonon scattering and randomly sampled four-phonon processes, after a fit of force constants to given forces (16 atoms, 390 three-phonon q-points): 2.9 min on 16 vCPUs (Intel Xeon).", "Together these used 14 vCPU-hours."]}}